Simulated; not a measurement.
{"formula": "RbNpCl4", "space_group": "C2/c", "property": "refractive index and optical absorption", "method": {"name": "r²SCAN+rVV10 by independent particles, moved to HSE06's gap, without excitons, local fields, phonons or spin–orbit coupling", "program": "dft", "known_error": "In our test on PbTe, whose gap spin–orbit coupling nearly closes, this method falsely made it a solar cell of 28% efficiency."}, "notes": ["Spin–orbit coupling, which is left out, splits a partly filled f shell, and may change the gap and this spectrum markedly.", "The onsets share the error of HSE06's gap. We have no test on such magnets, and in our tests on four magnetic dioxides of actinides HSE06 missed the measured gap by 0.3 eV on average.", "The remaining notes are on the crystal's structure and ground state.", "A partly filled 5f shell has several states in r²SCAN, and a calculation can end in one that is up to 0.1 eV per atom above the lowest, with another gap and another ranking of the magnetic orders.", "The ground state's moments on neptunium are the spins alone, without the orbital moments that spin–orbit coupling brings. The real moments on neptunium, and their order, may be quite different, or they may vanish.", "r²SCAN puts the filled 5f levels of neptunium too high and the empty ones too low, so the real gap may be much wider than r²SCAN's, as it was by 1.5 to 2 eV in our tests of three dioxides.", "The ground state's two gaps alone don't show whether spin–orbit coupling has inverted the bands.", "With spin–orbit coupling a gap in r²SCAN+rVV10 is usually too narrow, unless the bands are inverted, so it needn't be nearer the real one than the gap without.", "r²SCAN+rVV10 can choose the wrong magnetic order, or give one to a crystal that really has none."], "caution": "Some of these results are doubtful; see the notes after them.", "structure": {"cell": {"a": 8.117, "b": 13.63, "c": 6.933, "beta": 102.98}, "sites": [["Rb", "4e", 0, 0.144, 0.25], ["Np", "4e", 0, 0.4966, 0.25], ["Cl", "8f", 0.0882, 0.3421, 0.5285], ["Cl", "8f", 0.2228, 0.0521, 0.931]], "relaxed_in": "r²SCAN+rVV10", "starting_structure": "a calculated one from the Alexandria database"}, "values": {"refractive_index_at_long_wavelengths": 1.91, "electronic_permittivity": 3.69, "refractive_index_at_589_nm": 1.37, "refractive_index_at_589_nm_by_polarisation": {"along c": 0.59, "perpendicular to the bc plane": 1.76, "along b": 1.77}, "birefringence_at_long_wavelengths": 0.498, "birefringence_at_589_nm": 1.178, "abbe_number": null, "onset_of_direct_absorption_at_1_per_μm_eV": 1.53, "onset_above_band_gap_eV": 0.0, "onset_of_direct_absorption_at_10_per_μm_eV": 1.57, "direct_absorption_at_589_nm_per_μm": 5.5, "efficiency_of_an_ideal_solar_cell_0.5_μm_thick_by_direct_absorption_percent": 27.6}, "ground_state": {"method": "r²SCAN+rVV10", "program": "dft", "energy_above_hull_meV_per_atom": 110, "magnetic_order": "ferromagnetic", "kind_of_order_is_decided_in_this_method": false}, "notes_on_the_results": {"notes": ["Spin–orbit coupling takes much of r²SCAN+rVV10's gap, so this spectrum, which lacks it, may be far from the real one.", "Every transition is moved up by 0.91 eV, which makes the least direct gap 1.53 eV, as in HSE06. That is also its band gap.", "The transition across r²SCAN+rVV10's least direct gap, at Γ, is weak: its Kane energy 2|p|²/m is 0.84 eV, as a mean over polarisations. No transition at that point up to 3.0 eV higher has a mean Kane energy of 1 eV. But absorption is strong just above that gap, so the transition across the least direct gap doesn't describe the edge.", "Some polarisation reaches 1 per μm at 1.53 eV, but from 3.38 to 4.01 eV none does, and only at 4.64 eV do they all. The first polarisation lies along c and the last along b, 90° apart. In between, the strongest absorption falls back to 0.67 per μm, at 3.82 eV.", "Up to 9 eV, the mean ε₂, smoothed by 0.1 eV, has peaks of 4.7 at 1.6 eV and 1.5 at 6.5 eV.", "Light of 589 nm lies above the direct gap, so the index there is the real part of a complex one, which we haven't tested and which can change fast with the wavelength. The mean index rises by 0.1789 from 656 to 486 nm, for an Abbe number of 2.1, which doesn't count, since the crystal absorbs at or near those wavelengths.", "The mean indices, the absorption, its onsets and the efficiency are from n and k averaged over the three principal polarisations, whose permittivities are the eigenvalues of the complex tensor. The electronic permittivity is the mean of those eigenvalues in the static limit, and so needn't be the mean index squared. At 589 nm the three polarisations have indices of 0.59, 1.76 and 1.77, and coefficients 4πk/λ of 15, 1.7 and 0.15 per μm. The onsets that are given for single polarisations are for linear ones, which needn't be these. Where the polarisations differ much, a real film or powder can be far from their mean, depending on its grains' size and orientation. Strong transitions at lower photon energies push at least one polarisation's ε₁ near or below zero there. Local fields and those transitions' lifetimes would move and weaken that resonance, so the values at this wavelength are only rough.", "Sunlight (AM1.5G) offers 28.1 mA/cm² above the band gap of 1.53 eV, of which a film 500 nm thick on a mirror, with no reflection at its front, absorbs 24.5. With only the radiative loss of a perfect absorber with that gap, a film's efficiency would be 27.6%. That is as uncertain as the absorption near the edge.", "The shift exceeds the gap that it corrects, so the strength of the absorption near the edge is uncertain. Where that absorption is strong, the index is uncertain too, even at long wavelengths. In a magnet one shift for all transitions is crude, and those within an ion's own shell, which colour many such crystals, are missing. With Np, spin–orbit coupling could lower the edge by anything from almost nothing to about 1.2 eV, and no value from this spectrum is corrected for that. If p, d or f levels of Np form a band edge, spin–orbit coupling mixes them, which can brighten a weak or forbidden transition, though not one that parity forbids, and can shrink the spread between polarisations. r²SCAN+rVV10 misplaces the f levels of Np, so the transitions from or to them are unreliable.", "The remaining notes are on the crystal's structure and ground state.", "The magnetic order is undecided, since the lowest states are too close to rank with confidence."]}, "run_times": {"this_property": ["HSE06 single point with band energies, 2 runs (12 atoms, 3×3×3 k-mesh, bands at 8 k-points, spin-polarised): 11 min each on 16 vCPUs (Intel Xeon).", "PBEsol+U single point, 2 runs (12 atoms, 8 k-points, spin-polarised): 24 to 78 s each on 4 vCPUs (Intel Xeon).", "PBEsol+U search for the lowest filling of the orbitals (12 atoms, 8 k-points, spin-polarised, light settings): 97 s on 4 vCPUs (Intel Xeon).", "r²SCAN+rVV10 single point with independent-particle optics, 2 runs (12 atoms, 120 k-points, spin-polarised): 2.9 min (1 k-point for the optics, 44 empty bands) and 28 min (90 empty bands, k·p interpolation between the k-points) on 16 vCPUs (Intel Xeon).", "Together these used 14 vCPU-hours."]}}